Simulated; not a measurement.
{"formula": "Fr2ZrI6", "space_group": "Fm-3m", "property": "spin–orbit splittings at the band edges", "method": {"name": "r²SCAN with spin–orbit coupling", "program": "dft", "known_error": "In our tests on 11 semiconductors with no atom heavier than tellurium, r²SCAN's split-off energies were typically 5% under the measured ones (in Carrier and Wei, arXiv:cond-mat/0403409), while its gaps are usually too narrow, and its spin splittings have had only one test against measurement (Sakano et al., arXiv:1205.3005)."}, "notes": ["The bands, and so the gap, were made self-consistent with spin–orbit coupling, with no atom moved.", "The crystal has an inversion, which with time reversal keeps every level twofold, so no band's spins are split.", "The remaining notes are on the crystal's structure and ground state.", "Nearly all the compounds of Fr from which the hull is built are copies of like elements' compounds, so a missing competing phase is likelier than usual.", "The gap of a halide in r²SCAN+rVV10 is typically 25 to 35% too narrow, by our tests.", "With spin–orbit coupling a gap in r²SCAN+rVV10 is usually too narrow, so it needn't be nearer the real one than the gap without."], "values": {"r²SCAN_gap_without_the_coupling_eV": 2.06, "r²SCAN_gap_with_the_coupling_eV": 1.87, "valence_top_at": "Γ", "conduction_bottom_at": "X", "valence_spin_splitting_meV": 0, "valence_spin_splitting_coefficient_α_eV_Å": 0, "conduction_spin_splitting_meV": 0, "conduction_spin_splitting_coefficient_α_eV_Å": 0}, "structure": {"cell": {"a": 11.673}, "sites": [["Fr", "8c", 0.25, 0.25, 0.25], ["Zr", "4a", 0, 0, 0], ["I", "24e", 0.2457, 0, 0]], "relaxed_in": "r²SCAN+rVV10", "starting_structure": "a guess, made by putting other elements into another crystal's structure, with its cell estimated from like compounds, by learned potentials and a fit to DFT's volumes"}, "ground_state": {"method": "r²SCAN+rVV10", "program": "dft", "energy_above_hull_meV_per_atom": 0, "magnetic_order": "none"}, "notes_on_the_results": {"notes": ["Without the coupling, the valence edge at Γ is a threefold level. With it, the second pair of levels there lies under 1 meV lower than the first, and the third 6.0 meV lower. The closest fit to one threefold level has a split-off energy of 6.0 meV. That doesn't count as a value, since without the coupling another level lies only 178 meV beyond it, and may be among those pairs.", "Without the coupling, the conduction edge isn't a threefold level that lies clear of the other bands, so it gets no split-off energy."]}, "run_times": {"this_property": ["r²SCAN single point, 2 runs (9 atoms): 12 s (3×3×3 k-mesh) and 20 s (5×5×5 k-mesh) on 4 vCPUs (Intel Xeon).", "r²SCAN single point with band energies, 2 runs (9 atoms, 3×3×3 k-mesh): 24 s (bands at 11 k-points) and 34 s (bands at 22 k-points) on 4 vCPUs (Intel Xeon).", "r²SCAN+SOC single point with band energies (9 atoms, 3×3×3 k-mesh, with a search for the band edges over many further k-points): 65 s on 16 vCPUs (AMD EPYC).", "Together these used 23 vCPU-minutes."]}}